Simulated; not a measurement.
{"formula": "Ti0.5Hf0.5B2", "space_group": "P6/mmm", "property": "random alloy", "of": {"alloy": "Ti1-xHfxB2", "x": 0.5}, "method": {"name": "r²SCAN on a special quasirandom cell of 60 atoms, at 0 K and without the entropy of mixing", "program": "The DFT code, and icet 4.0 for the arrangement", "known_error": "We have no test on such alloys, and in our tests on eight alloys of two metals, the mixing energy missed the measured or fitted one by 17 meV per atom on average, and by 48 in Cu–Au."}, "notes": ["Neither end member was found to have moments, and the cell was calculated without spin.", "The distances are means over each shared site's 12 nearest atoms.", "The formation energy is relative to hcp Hf, ω-Ti (lower in r²SCAN than its usual form) and α-rhombohedral B."], "values": {"mixing_energy_meV_per_atom": 25.3, "interaction_parameter_eV_per_shared_site": 0.304, "formation_energy_eV_per_atom": -1.067, "density_g_per_cm3": 8.07, "volume_Å3_per_atom": 9.24, "volume_above_vegards_law_percent": 0.7, "mean_nearest_neighbour_distances_Å": {"Ti–B": 2.44, "Hf–B": 2.46}}, "structure": {"cell": {"a": 3.084, "c": 3.367}, "sites": [[{"Ti": 0.5, "Hf": 0.5}, "1a", 0, 0, 0], ["B", "2d", "1/3", "2/3", 0.5]], "relaxed_in": "r²SCAN", "starting_structure": "one between the relaxed TiB2 and HfB2, both begun in the structure of TiB2, which is a measured one from the Crystallography Open Database"}, "ground_state": {"method": "r²SCAN", "program": "dft", "energy_above_hull_meV_per_atom": 25}, "notes_on_the_results": {"notes": ["The mixing energy takes the end members on the cell's own k-points, and would be 25.3 meV per atom with them on their usual meshes. In our tests on small cells of metals, the k-points left errors of up to 4 meV per atom in the mixing energy.", "The structure is the supercell's average, in TiB2's symmetry, and the atoms lie up to 0.07 Å from its sites. A learned potential took the relaxation's first steps, and DFT finished it.", "Another structure of this formula, one from the Materials Project in space group P6/mmm, lies 13 meV per atom below the crystal. That structure has a formation energy of −1.080 eV per atom and 9.2 Å³ per atom, and is listed with 6 atoms in its primitive cell. On its own mesh of k-points, that structure's gap is zero in r²SCAN."]}, "run_times": {"this_property": ["r²SCAN single point, 10 runs (3 atoms): from 3 s (448 k-points, spin-polarised) to 26 s (3,600 k-points) on 4 vCPUs, summing to 75 s.", "r²SCAN single point (60 atoms, 180 k-points): 3.0 min on 16 vCPUs (AMD EPYC).", "r²SCAN relaxation, 4 runs (3 atoms): from 4 s (12×12×12 k-mesh, 6 steps) to 20 s (10,164 k-points, 7 steps) on 4 vCPUs, summing to 41 s.", "r²SCAN relaxation (60 atoms, 80 k-points, 4 steps): 1.9 min on 16 vCPUs (AMD EPYC).", "r²SCAN single point with band energies, 2 runs (3 atoms): 4 s (2,028 k-points, bands at 580 k-points) and 5 s (1,617 k-points, bands at 500 k-points) on 4 vCPUs.", "The learned potential PET-MAD, first guess at the structure, which DFT may not use (3 atoms): 12 s on 4 vCPUs (AMD EPYC).", "The learned potential PET-MAD, relaxations of the shaken end members, with the choice of their supercell (60 atoms): 28 s on 4 vCPUs (AMD EPYC).", "icet and the learned potential PET-MAD, search for a special quasirandom structure, and its relaxation to start DFT from (60 atoms): 22 s on 4 vCPUs (AMD EPYC).", "Together these used 91 vCPU-minutes.", "Its runs, timed or not, include those on its pure end members."]}}